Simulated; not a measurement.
{"formula": "La3Cu3Al", "space_group": "Cmcm", "property": "electric field gradients and quadrupole couplings", "method": {"name": "r²SCAN", "program": "dft", "known_error": "In our tests on 74 crystals, 83 quadrupole couplings of various elements lay typically 10% from the measured ones, and within 25% four times in five, though small ones can be far off."}, "notes": ["The gradients are for atoms at rest. Vzz is the tensor's principal value of largest size. A coupling is the size of eQVzz/h, for the isotope's tabulated quadrupole moment Q (Stone, IAEA, INDC(NDS)-0833, 2021). A site's number counts its element's sites in the structure's order."], "caution": "Some of these results are doubtful; see the notes after them.", "structure": {"cell": {"a": 4.347, "b": 10.684, "c": 13.91}, "sites": [["La", "4c", 0, 0.0039, 0.25], ["La", "8f", 0, 0.2878, 0.1022], ["Cu", "4c", 0, 0.6982, 0.25], ["Cu", "8f", 0, 0.43, 0.5877], ["Al", "4a", 0, 0, 0]], "relaxed_in": "r²SCAN", "starting_structure": "a calculated one from the Alexandria database"}, "values": {"sites": {"La1": {"Vzz_1e21_V_per_m2": 13.6, "asymmetry": 0.29, "isotope": "139La", "quadrupole_coupling_size_MHz": 67.6, "highest_NQR_line_MHz": 14.4}, "La2": {"Vzz_1e21_V_per_m2": 10.9, "asymmetry": 0.2, "isotope": "139La", "quadrupole_coupling_size_MHz": 54.1, "highest_NQR_line_MHz": 11.5}, "Cu1": {"Vzz_1e21_V_per_m2": 4.09, "asymmetry": 0.84, "Vzz_axis": "along a", "isotope": "63Cu", "quadrupole_coupling_size_MHz": 21.8, "highest_NQR_line_MHz": 12.1}, "Cu2": {"Vzz_1e21_V_per_m2": 6.8, "asymmetry": 0.01, "Vzz_axis": "at 89° to its shortest bond (to Al)", "isotope": "63Cu", "quadrupole_coupling_size_MHz": 36.2, "highest_NQR_line_MHz": 18.1}, "Al": {"Vzz_1e21_V_per_m2": 0.52, "asymmetry": 0.4, "isotope": "27Al", "quadrupole_coupling_size_MHz": 1.85, "highest_NQR_line_MHz": 0.54}}}, "ground_state": {"method": "r²SCAN", "program": "dft", "energy_above_hull_meV_per_atom": 2, "magnetic_order": "none"}, "notes_on_the_results": {"notes": ["By Löwdin's projections, Cu1's d orbitals hold 9.69 electrons, and dxy + dx²−y² − (dxz + dyz)/2 − dz² is +0.02, with z along the axis of Vzz; Cu2's d orbitals hold 9.70 electrons, and dxy + dx²−y² − (dxz + dyz)/2 − dz² is +0.01, with z along the axis of Vzz. These counts move charge from anions to cations, so they compare only between sites with like neighbours, and to about 0.03 electron. A positive imbalance makes Vzz more positive, but uneven p orbitals, which aren't counted, often outweigh it.", "At La1, La2 and Al, a coarser mesh of k-points may change the gradient by up to a quarter, or by 0.04 × 10²¹ V/m² where it is small.", "Where the asymmetry is near 1, Vzz's sign and axis say little."]}, "run_times": {"this_property": ["r²SCAN single point with electric field gradients, 2 runs (14 atoms): 21 s (288 k-points) and 30 s (648 k-points) on 16 vCPUs (AMD EPYC).", "r²SCAN single point (14 atoms, 288 k-points): 31 s on 16 vCPUs (AMD EPYC).", "Together these used 22 vCPU-minutes."]}}